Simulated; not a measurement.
{"formula": "MnPt3Zn", "space_group": "C2/c", "property": "Bader charges", "method": {"name": "r²SCAN, with Bader's analysis of the density", "program": "our DFT code", "known_error": "In our tests on over 100 crystals, our DFT code's and VASP's mean charges of an element differed by 0.01 e in the median, and by about 0.3 e at most, in perchlorates, where our DFT code's match a calculation with all the electrons."}, "notes": ["Sites are numbered by element in the order of the structure's list, and are given only where an element's atoms differ by 0.05 e or more.", "A Bader charge is not an oxidation state: in a salt it's usually smaller, and in an alloy it also counts how the atoms share the space.", "Our own script averages the atoms' charges, and gives any maximum of the density on a bond between two like atoms of a non-metal or metalloid to those atoms.", "Electrons between the atoms, as in an electride, count as an atom's unless the density has a maximum there.", "The values leave out spin–orbit coupling.", "The remaining notes are on the crystal's structure and ground state.", "r²SCAN can give a metal moments that are too large, or that the real one lacks, and can choose the wrong order."], "caution": "The crystal's structure or ground state is in some doubt; see the notes after the results.", "structure": {"cell": {"a": 4.629, "b": 14.251, "c": 4.632, "beta": 105.61}, "sites": [["Mn", "4e", 0, 0.1486, 0.25], ["Pt", "4e", 0, 0.5572, 0.25], ["Pt", "4e", 0, 0.7499, 0.25], ["Pt", "4e", 0, 0.9431, 0.25], ["Zn", "4e", 0, 0.3521, 0.25]], "relaxed_in": "r²SCAN", "starting_structure": "a calculated one from the Alexandria database"}, "values": {"mean_charges_e": {"Mn": 1.04, "Pt": -0.56, "Zn": 0.64}, "charges_of_unlike_sites_e": {"Pt1": -0.47, "Pt2": -0.72, "Pt3": -0.5}, "mean_basin_volumes_Å3": {"Mn": 9.9, "Pt": 17.8, "Zn": 10.3}}, "ground_state": {"method": "r²SCAN", "program": "our DFT code", "energy_above_hull_meV_per_atom": 74, "magnetic_order": "antiferromagnetic"}, "notes_on_the_results": {"notes": ["The remaining notes are on the crystal's structure and ground state.", "In its magnetic order, a distortion strains the crystal by up to 0.2%, which is averaged out in the structure that is given."]}, "run_times": {"this_property": ["Our DFT code, r²SCAN single point with Bader charges (20 atoms, 336 k-points, spin-polarised): 2.6 min on 16 vCPUs (AMD EPYC)."]}}